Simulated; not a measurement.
{"series": "the step X• + H₂ → X–H + H (X is the site's own atom), at the dangling bonds in a stack of nitrided SiO₂ on Si(001)", "what_changes": "the site", "about": "These values are gathered from the members' own records, and the series may have further members that aren't given here. A pair of members is compared in the methods that have both. The methods disagree on it if two put it in opposite orders, each by more than any stated margin, and it's otherwise too close to tell if one is within that margin. Signs are counted likewise. A percentage is null where the mean size is within the margin. Agreement between methods doesn't show that they're right.", "quantities": [{"quantity": "the top's height over the separated reactants, with the site neutral, any molecule in the gas and any carrier at the band edge of Si, in eV", "methods_and_checks": ["Plane-wave PAW DFT, with waves that fade out about a cutoff of 510 eV and end at 561, the one k-point (¼, ¼, ¼) and 0.01 eV of Gaussian smearing. A learned potential proposed each route, and r²SCAN and HSE06 each relaxed its ends and its elastic band, unless a member's note says otherwise. The other hybrids are single points on HSE06's path, and the other functionals on r²SCAN's. Each member has its own lowest route, so the partner atoms can differ, as well as what the series changes. A route has a start and an end. Each is this route's own local minimum, with the reactants or the products side by side, and their lowest form can lie well under it. A site alone was relaxed once from the clean stack's structure, with no search for lower forms. Against 10 measured activation energies of H₂'s reaction with dangling bonds and of the H's loss, with zero-point terms, HSE06 was 0.35 eV off on average (16% of their size). That missed our marks, but beat predicting no change between like cases. The others' mean misses were: HISS 0.36 eV (17%), r²SCAN 0.39 eV (18%). At the Si and Ge of a channel, its barriers counted from H₂ in the gas were on average 0.33 eV too low (21%), and its energies to free an H atom 0.48 eV too high (18%). Some of the measured barriers count from H₂ dissolved in the oxide, which could move that first error by 0.1 eV (6%) either way. Those are all in Si, SiGe, SiC or SiO₂, and no other material's, passivant's or step's energy was checked."], "members": [{"member": "a dangling bond on N, backed by two Si, at H146, 1.9 Å into the amorphous SiO₂ from interface 2, Si(001) under nitrided SiO₂", "note": "In HSE06 and r²SCAN the H that is given off ends bonded to H136, and not as a free atom.", "HSE06": 0.6, "HISS": 0.62, "LC-ωPBE": 0.67}, {"member": "a dangling bond on Si, backed by three O, at H148, 5.8 Å into the amorphous SiO₂ from interface 1, Si(001) under nitrided SiO₂", "HSE06": 0.97, "HISS": 0.94, "LC-ωPBE": 1.0, "r²SCAN": 0.9, "r²SCAN+rVV10": 0.81, "RPBE": 1.32}, {"member": "a dangling bond on Si, backed by three Si (a centre of the Pb family), at H132, 1.0 Å into the Si from interface 1, Si(001) under nitrided SiO₂", "note": "In HSE06 and r²SCAN the H that is given off ends bonded to Si117, and not as a free atom.", "HSE06": 1.09, "HISS": 1.23, "LC-ωPBE": 1.4, "r²SCAN": 1.01, "r²SCAN+rVV10": 0.92, "RPBE": 1.25}], "agreement": {"margin": 0.05, "all methods": {"on_each_member's_sign": {"agree": 3, "disagree": 0}, "on_each_pair's_order": {"agree": 2, "disagree": 1}}, "HISS against HSE06": {"on_each_member's_sign": {"agree": 3, "disagree": 0}, "on_each_pair's_order": {"agree": 3, "disagree": 0}, "mean_difference": 0.0433, "mean_absolute_difference_as_percent_of_the_mean_size": 7.1, "mean_absolute_difference_in_changes_between_members_as_percent_of_their_mean_size": 34.7}, "LC-ωPBE against HSE06": {"on_each_member's_sign": {"agree": 3, "disagree": 0}, "on_each_pair's_order": {"agree": 3, "disagree": 0}, "mean_difference": 0.137, "mean_absolute_difference_as_percent_of_the_mean_size": 15.4, "mean_absolute_difference_in_changes_between_members_as_percent_of_their_mean_size": 57.1}, "r²SCAN against HSE06": {"on_each_member's_sign": {"agree": 2, "disagree": 0}, "on_each_pair's_order": {"agree": 1, "disagree": 0}, "mean_difference": -0.075, "mean_absolute_difference_as_percent_of_the_mean_size": 7.3, "mean_absolute_difference_in_changes_between_members_as_percent_of_their_mean_size": 8.3}, "r²SCAN+rVV10 against HSE06": {"on_each_member's_sign": {"agree": 2, "disagree": 0}, "on_each_pair's_order": {"agree": 1, "disagree": 0}, "mean_difference": -0.165, "mean_absolute_difference_as_percent_of_the_mean_size": 16.0, "mean_absolute_difference_in_changes_between_members_as_percent_of_their_mean_size": 8.3}, "RPBE against HSE06": {"on_each_member's_sign": {"agree": 2, "disagree": 0}, "on_each_pair's_order": {"agree": 0, "disagree": 1}, "mean_difference": 0.255, "mean_absolute_difference_as_percent_of_the_mean_size": 24.8, "mean_absolute_difference_in_changes_between_members_as_percent_of_their_mean_size": 158.3}}}, {"quantity": "the reaction energy between the separated reactants and products, in eV", "methods_and_checks": ["Plane-wave PAW DFT, with waves that fade out about a cutoff of 510 eV and end at 561, the one k-point (¼, ¼, ¼) and 0.01 eV of Gaussian smearing. A learned potential proposed each route, and r²SCAN and HSE06 each relaxed its ends and its elastic band, unless a member's note says otherwise. The other hybrids are single points on HSE06's path, and the other functionals on r²SCAN's. Each member has its own lowest route, so the partner atoms can differ, as well as what the series changes. A route has a start and an end. Each is this route's own local minimum, with the reactants or the products side by side, and their lowest form can lie well under it. A site alone was relaxed once from the clean stack's structure, with no search for lower forms. Against 10 measured activation energies of H₂'s reaction with dangling bonds and of the H's loss, with zero-point terms, HSE06 was 0.35 eV off on average (16% of their size). That missed our marks, but beat predicting no change between like cases. The others' mean misses were: HISS 0.36 eV (17%), r²SCAN 0.39 eV (18%). At the Si and Ge of a channel, its barriers counted from H₂ in the gas were on average 0.33 eV too low (21%), and its energies to free an H atom 0.48 eV too high (18%). Some of the measured barriers count from H₂ dissolved in the oxide, which could move that first error by 0.1 eV (6%) either way. Those are all in Si, SiGe, SiC or SiO₂, and no other material's, passivant's or step's energy was checked."], "members": [{"member": "a dangling bond on N, backed by two Si, at H146, 1.9 Å into the amorphous SiO₂ from interface 2, Si(001) under nitrided SiO₂", "note": "In HSE06 and r²SCAN the H that is given off ends bonded to H136, and not as a free atom.", "HSE06": -0.64, "HISS": -0.7, "LC-ωPBE": -0.72}, {"member": "a dangling bond on Si, backed by three O, at H148, 5.8 Å into the amorphous SiO₂ from interface 1, Si(001) under nitrided SiO₂", "HSE06": 0.43, "HISS": 0.33, "LC-ωPBE": 0.37, "r²SCAN": 0.56, "r²SCAN+rVV10": 0.54, "RPBE": 0.71}, {"member": "a dangling bond on Si, backed by three Si (a centre of the Pb family), at H132, 1.0 Å into the Si from interface 1, Si(001) under nitrided SiO₂", "note": "In HSE06 and r²SCAN the H that is given off ends bonded to Si117, and not as a free atom.", "HSE06": 1.3, "HISS": 1.25, "LC-ωPBE": 1.2, "r²SCAN": 1.44, "r²SCAN+rVV10": 1.41, "RPBE": 1.55}], "agreement": {"margin": 0.05, "all methods": {"on_each_member's_sign": {"agree": 3, "disagree": 0}, "on_each_pair's_order": {"agree": 3, "disagree": 0}}, "HISS against HSE06": {"on_each_member's_sign": {"agree": 3, "disagree": 0}, "on_each_pair's_order": {"agree": 3, "disagree": 0}, "mean_difference": -0.07, "mean_absolute_difference_as_percent_of_the_mean_size": 8.9, "mean_absolute_difference_in_changes_between_members_as_percent_of_their_mean_size": 2.6}, "LC-ωPBE against HSE06": {"on_each_member's_sign": {"agree": 3, "disagree": 0}, "on_each_pair's_order": {"agree": 3, "disagree": 0}, "mean_difference": -0.08, "mean_absolute_difference_as_percent_of_the_mean_size": 10.1, "mean_absolute_difference_in_changes_between_members_as_percent_of_their_mean_size": 2.1}, "r²SCAN against HSE06": {"on_each_member's_sign": {"agree": 2, "disagree": 0}, "on_each_pair's_order": {"agree": 1, "disagree": 0}, "mean_difference": 0.135, "mean_absolute_difference_as_percent_of_the_mean_size": 15.6, "mean_absolute_difference_in_changes_between_members_as_percent_of_their_mean_size": 1.1}, "r²SCAN+rVV10 against HSE06": {"on_each_member's_sign": {"agree": 2, "disagree": 0}, "on_each_pair's_order": {"agree": 1, "disagree": 0}, "mean_difference": 0.11, "mean_absolute_difference_as_percent_of_the_mean_size": 12.7, "mean_absolute_difference_in_changes_between_members_as_percent_of_their_mean_size": 0.0}, "RPBE against HSE06": {"on_each_member's_sign": {"agree": 2, "disagree": 0}, "on_each_pair's_order": {"agree": 1, "disagree": 0}, "mean_difference": 0.265, "mean_absolute_difference_as_percent_of_the_mean_size": 30.6, "mean_absolute_difference_in_changes_between_members_as_percent_of_their_mean_size": 3.4}}}, {"quantity": "the barrier from the start, in eV", "methods_and_checks": ["Plane-wave PAW DFT, with waves that fade out about a cutoff of 510 eV and end at 561, the one k-point (¼, ¼, ¼) and 0.01 eV of Gaussian smearing. A learned potential proposed each route, and r²SCAN and HSE06 each relaxed its ends and its elastic band, unless a member's note says otherwise. The other hybrids are single points on HSE06's path, and the other functionals on r²SCAN's. Each member has its own lowest route, so the partner atoms can differ, as well as what the series changes. A route has a start and an end. Each is this route's own local minimum, with the reactants or the products side by side, and their lowest form can lie well under it. A site alone was relaxed once from the clean stack's structure, with no search for lower forms. Against 10 measured activation energies of H₂'s reaction with dangling bonds and of the H's loss, with zero-point terms, HSE06 was 0.35 eV off on average (16% of their size). That missed our marks, but beat predicting no change between like cases. The others' mean misses were: HISS 0.36 eV (17%), r²SCAN 0.39 eV (18%). At the Si and Ge of a channel, its barriers counted from H₂ in the gas were on average 0.33 eV too low (21%), and its energies to free an H atom 0.48 eV too high (18%). Some of the measured barriers count from H₂ dissolved in the oxide, which could move that first error by 0.1 eV (6%) either way. Those are all in Si, SiGe, SiC or SiO₂, and no other material's, passivant's or step's energy was checked."], "members": [{"member": "a dangling bond on Si, backed by three O, at H148, 5.8 Å into the amorphous SiO₂ from interface 1, Si(001) under nitrided SiO₂", "HSE06": 0.38, "HISS": 0.41, "LC-ωPBE": 0.44, "r²SCAN": 0.38, "r²SCAN+rVV10": 0.38, "RPBE": 0.43}, {"member": "a dangling bond on Si, backed by three Si (a centre of the Pb family), at H132, 1.0 Å into the Si from interface 1, Si(001) under nitrided SiO₂", "note": "In HSE06 and r²SCAN the H that is given off ends bonded to Si117, and not as a free atom.", "HSE06": 0.3, "HISS": 0.4, "LC-ωPBE": 0.54, "r²SCAN": 0.24, "r²SCAN+rVV10": 0.24, "RPBE": 0.25}], "agreement": {"margin": 0.05, "all methods": {"on_each_member's_sign": {"agree": 2, "disagree": 0}, "on_each_pair's_order": {"agree": 0, "disagree": 1}}, "HISS against HSE06": {"on_each_member's_sign": {"agree": 2, "disagree": 0}, "on_each_pair's_order": {"agree": 0, "disagree": 0, "too_close_to_tell": 1}, "mean_difference": 0.065, "mean_absolute_difference_as_percent_of_the_mean_size": 19.1, "mean_absolute_difference_in_changes_between_members_as_percent_of_their_mean_size": 87.5}, "LC-ωPBE against HSE06": {"on_each_member's_sign": {"agree": 2, "disagree": 0}, "on_each_pair's_order": {"agree": 0, "disagree": 1}, "mean_difference": 0.15, "mean_absolute_difference_as_percent_of_the_mean_size": 44.1, "mean_absolute_difference_in_changes_between_members_as_percent_of_their_mean_size": 225.0}, "r²SCAN against HSE06": {"on_each_member's_sign": {"agree": 2, "disagree": 0}, "on_each_pair's_order": {"agree": 1, "disagree": 0}, "mean_difference": -0.03, "mean_absolute_difference_as_percent_of_the_mean_size": 8.8, "mean_absolute_difference_in_changes_between_members_as_percent_of_their_mean_size": 75.0}, "r²SCAN+rVV10 against HSE06": {"on_each_member's_sign": {"agree": 2, "disagree": 0}, "on_each_pair's_order": {"agree": 1, "disagree": 0}, "mean_difference": -0.03, "mean_absolute_difference_as_percent_of_the_mean_size": 8.8, "mean_absolute_difference_in_changes_between_members_as_percent_of_their_mean_size": 75.0}, "RPBE against HSE06": {"on_each_member's_sign": {"agree": 2, "disagree": 0}, "on_each_pair's_order": {"agree": 1, "disagree": 0}, "mean_difference": 0.0, "mean_absolute_difference_as_percent_of_the_mean_size": 14.7, "mean_absolute_difference_in_changes_between_members_as_percent_of_their_mean_size": 125.0}}}, {"quantity": "the reverse barrier, in eV", "methods_and_checks": ["Plane-wave PAW DFT, with waves that fade out about a cutoff of 510 eV and end at 561, the one k-point (¼, ¼, ¼) and 0.01 eV of Gaussian smearing. A learned potential proposed each route, and r²SCAN and HSE06 each relaxed its ends and its elastic band, unless a member's note says otherwise. The other hybrids are single points on HSE06's path, and the other functionals on r²SCAN's. Each member has its own lowest route, so the partner atoms can differ, as well as what the series changes. A route has a start and an end. Each is this route's own local minimum, with the reactants or the products side by side, and their lowest form can lie well under it. A site alone was relaxed once from the clean stack's structure, with no search for lower forms. Against 10 measured activation energies of H₂'s reaction with dangling bonds and of the H's loss, with zero-point terms, HSE06 was 0.35 eV off on average (16% of their size). That missed our marks, but beat predicting no change between like cases. The others' mean misses were: HISS 0.36 eV (17%), r²SCAN 0.39 eV (18%). At the Si and Ge of a channel, its barriers counted from H₂ in the gas were on average 0.33 eV too low (21%), and its energies to free an H atom 0.48 eV too high (18%). Some of the measured barriers count from H₂ dissolved in the oxide, which could move that first error by 0.1 eV (6%) either way. Those are all in Si, SiGe, SiC or SiO₂, and no other material's, passivant's or step's energy was checked."], "members": [{"member": "a dangling bond on Si, backed by three O, at H148, 5.8 Å into the amorphous SiO₂ from interface 1, Si(001) under nitrided SiO₂", "HSE06": 0.21, "HISS": 0.29, "LC-ωPBE": 0.31, "r²SCAN": 0.2, "r²SCAN+rVV10": 0.2, "RPBE": 0.13}, {"member": "a dangling bond on Si, backed by three Si (a centre of the Pb family), at H132, 1.0 Å into the Si from interface 1, Si(001) under nitrided SiO₂", "note": "In HSE06 and r²SCAN the H that is given off ends bonded to Si117, and not as a free atom.", "HSE06": 0.28, "HISS": 0.36, "LC-ωPBE": 0.46, "r²SCAN": 0.26, "r²SCAN+rVV10": 0.26, "RPBE": 0.2}], "agreement": {"margin": 0.05, "all methods": {"on_each_member's_sign": {"agree": 2, "disagree": 0}, "on_each_pair's_order": {"agree": 1, "disagree": 0}}, "HISS against HSE06": {"on_each_member's_sign": {"agree": 2, "disagree": 0}, "on_each_pair's_order": {"agree": 1, "disagree": 0}, "mean_difference": 0.08, "mean_absolute_difference_as_percent_of_the_mean_size": 32.7, "mean_absolute_difference_in_changes_between_members_as_percent_of_their_mean_size": 0.0}, "LC-ωPBE against HSE06": {"on_each_member's_sign": {"agree": 2, "disagree": 0}, "on_each_pair's_order": {"agree": 1, "disagree": 0}, "mean_difference": 0.14, "mean_absolute_difference_as_percent_of_the_mean_size": 57.1, "mean_absolute_difference_in_changes_between_members_as_percent_of_their_mean_size": 114.3}, "r²SCAN against HSE06": {"on_each_member's_sign": {"agree": 2, "disagree": 0}, "on_each_pair's_order": {"agree": 1, "disagree": 0}, "mean_difference": -0.015, "mean_absolute_difference_as_percent_of_the_mean_size": 6.1, "mean_absolute_difference_in_changes_between_members_as_percent_of_their_mean_size": 14.3}, "r²SCAN+rVV10 against HSE06": {"on_each_member's_sign": {"agree": 2, "disagree": 0}, "on_each_pair's_order": {"agree": 1, "disagree": 0}, "mean_difference": -0.015, "mean_absolute_difference_as_percent_of_the_mean_size": 6.1, "mean_absolute_difference_in_changes_between_members_as_percent_of_their_mean_size": 14.3}, "RPBE against HSE06": {"on_each_member's_sign": {"agree": 2, "disagree": 0}, "on_each_pair's_order": {"agree": 1, "disagree": 0}, "mean_difference": -0.08, "mean_absolute_difference_as_percent_of_the_mean_size": 32.7, "mean_absolute_difference_in_changes_between_members_as_percent_of_their_mean_size": 0.0}}}, {"quantity": "the reaction energy, in eV", "methods_and_checks": ["Plane-wave PAW DFT, with waves that fade out about a cutoff of 510 eV and end at 561, the one k-point (¼, ¼, ¼) and 0.01 eV of Gaussian smearing. A learned potential proposed each route, and r²SCAN and HSE06 each relaxed its ends and its elastic band, unless a member's note says otherwise. The other hybrids are single points on HSE06's path, and the other functionals on r²SCAN's. Each member has its own lowest route, so the partner atoms can differ, as well as what the series changes. A route has a start and an end. Each is this route's own local minimum, with the reactants or the products side by side, and their lowest form can lie well under it. A site alone was relaxed once from the clean stack's structure, with no search for lower forms. Against 10 measured activation energies of H₂'s reaction with dangling bonds and of the H's loss, with zero-point terms, HSE06 was 0.35 eV off on average (16% of their size). That missed our marks, but beat predicting no change between like cases. The others' mean misses were: HISS 0.36 eV (17%), r²SCAN 0.39 eV (18%). At the Si and Ge of a channel, its barriers counted from H₂ in the gas were on average 0.33 eV too low (21%), and its energies to free an H atom 0.48 eV too high (18%). Some of the measured barriers count from H₂ dissolved in the oxide, which could move that first error by 0.1 eV (6%) either way. Those are all in Si, SiGe, SiC or SiO₂, and no other material's, passivant's or step's energy was checked."], "members": [{"member": "a dangling bond on Si, backed by three O, at H148, 5.8 Å into the amorphous SiO₂ from interface 1, Si(001) under nitrided SiO₂", "HSE06": 0.17, "HISS": 0.13, "LC-ωPBE": 0.13, "r²SCAN": 0.18, "r²SCAN+rVV10": 0.18, "RPBE": 0.29}, {"member": "a dangling bond on Si, backed by three Si (a centre of the Pb family), at H132, 1.0 Å into the Si from interface 1, Si(001) under nitrided SiO₂", "note": "In HSE06 and r²SCAN the H that is given off ends bonded to Si117, and not as a free atom.", "HSE06": 0.02, "HISS": 0.04, "LC-ωPBE": 0.09, "r²SCAN": -0.02, "r²SCAN+rVV10": -0.02, "RPBE": 0.05}], "agreement": {"margin": 0.05, "all methods": {"on_each_member's_sign": {"agree": 1, "disagree": 0, "too_close_to_tell": 1}, "on_each_pair's_order": {"agree": 0, "disagree": 0, "too_close_to_tell": 1}}, "HISS against HSE06": {"on_each_member's_sign": {"agree": 1, "disagree": 0, "too_close_to_tell": 1}, "on_each_pair's_order": {"agree": 1, "disagree": 0}, "mean_difference": -0.01, "mean_absolute_difference_as_percent_of_the_mean_size": 31.6, "mean_absolute_difference_in_changes_between_members_as_percent_of_their_mean_size": 40.0}, "LC-ωPBE against HSE06": {"on_each_member's_sign": {"agree": 1, "disagree": 0, "too_close_to_tell": 1}, "on_each_pair's_order": {"agree": 0, "disagree": 0, "too_close_to_tell": 1}, "mean_difference": 0.015, "mean_absolute_difference_as_percent_of_the_mean_size": 57.9, "mean_absolute_difference_in_changes_between_members_as_percent_of_their_mean_size": 73.3}, "r²SCAN against HSE06": {"on_each_member's_sign": {"agree": 1, "disagree": 0, "too_close_to_tell": 1}, "on_each_pair's_order": {"agree": 1, "disagree": 0}, "mean_difference": -0.015, "mean_absolute_difference_as_percent_of_the_mean_size": 26.3, "mean_absolute_difference_in_changes_between_members_as_percent_of_their_mean_size": 33.3}, "r²SCAN+rVV10 against HSE06": {"on_each_member's_sign": {"agree": 1, "disagree": 0, "too_close_to_tell": 1}, "on_each_pair's_order": {"agree": 1, "disagree": 0}, "mean_difference": -0.015, "mean_absolute_difference_as_percent_of_the_mean_size": 26.3, "mean_absolute_difference_in_changes_between_members_as_percent_of_their_mean_size": 33.3}, "RPBE against HSE06": {"on_each_member's_sign": {"agree": 1, "disagree": 0, "too_close_to_tell": 1}, "on_each_pair's_order": {"agree": 1, "disagree": 0}, "mean_difference": 0.075, "mean_absolute_difference_as_percent_of_the_mean_size": 78.9, "mean_absolute_difference_in_changes_between_members_as_percent_of_their_mean_size": 60.0}}}]}